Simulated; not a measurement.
{"material": "amorphous C₅₉H₃₂Si₉ at 2.151 g/cm³", "nominal_atomic_percent": {"C": 59.0, "H": 32.0, "Si": 9.0}, "how_its_cells_were_made": "Learned potentials (NEPs) cooled 6 melts of about 131 atoms (starting temperature 4000 K) at 8.8 to 140 K/ps, at the stated density. Of several coolings of each, the amorphous one of lowest energy was annealed by the learned potential PET-MAD. The amorphous ones were 6 from NEP89. VASP, in r²SCAN+rVV10 without spin, then relaxed each glass's atoms at 0 K. Springs hindered gas molecules from forming while it was hot. The density is an input. So fast a quench leaves far more dangling bonds than a real film has, and the composition may really crystallise or unmix.", "remarks": ["Some of these results are doubtful; see the notes after them."], "cells": 6, "density": {"method": "It's an input.", "g_per_cm3": 2.15}, "pressure": {"method": "The static pressure at that density, in r²SCAN+rVV10 by our DFT code.", "known_error": "It was within 1.5 GPa of VASP's in 19 films. It depends on the quench, and isn't a prediction of a deposited film's stress.", "gpa": 6.3}, "thermal_conductivity": {"method": "Calculated by the harmonic theory of Allen and Feldman, in r²SCAN+rVV10 without spin, by our plane-wave PAW DFT code. That relaxed each cell's atoms again at its volume, to 0.003 eV/Å, and found its force constants by perturbation theory, at 500 eV and the k-point (¼, ¼, ¼). They were interpolated to 4×4×4 wavevectors. The long-ranged forces of the Born charges are left out in every cell, where the filled and empty levels at that k-point, which may be a defect's, lie within 0.5 eV, and the levels there are smeared by 0.05 eV. A mode's diffusivity sums its couplings to the others by the heat flux, and we gave that sum's delta function a Gaussian's standard deviation of 2.3 to 2.4 meV, which is four spacings of the lower half of the modes. The modes have Bose–Einstein statistics, and the structure is frozen at every temperature. Anharmonicity, the long free paths of sound waves, any electrons' heat and a film's interfaces are left out.", "known_error": "It failed its check, and can read far too low. For 17 films of silicon nitride, silicon and carbon at room temperature, it gave a median 0.7 of the measured value, and 0.4 to 1.0 for eight in ten. It told them apart no better than one constant does. Hydrogenated silicon came out at a third of the measured value, and a bulk diamond-like carbon at under a tenth. Three carbon films read 0.8 to 1.5 at room temperature, and 0.4 to 0.9 at 100 K.", "numerical_tests": "In tests on ten networks' cells, more k-points moved the value at 300 K by 1% or less, and the Born charges' forces by up to 3%. Twice the atoms raised silicon's by 11%. VASP's force constants, with our own sum, agreed within about 1% in one cell.", "cautions": ["Some of these results are doubtful; see the notes after them."], "at_300_k_w_per_m_k": 1.05, "its_standard_error_over_the_cells": 0.01, "by_cell_at_300_k_w_per_m_k": {"1": 1.04, "2": 1.06, "3": 1.1, "4": 1.01, "5": 1.08, "6": 1.03}, "thermal_diffusivity_at_300_k_mm2_per_s": 0.556, "by_temperature_w_per_m_k": {"100 K": 0.378, "150 K": 0.603, "200 K": 0.788, "250 K": 0.936, "300 K": 1.05, "400 K": 1.22, "500 K": 1.33, "600 K": 1.4}, "notes_on_the_results": {"cautions": ["In cells 1, 2, 4 and 5, halving or doubling the Gaussian changes the value at 100 K by 11 to 16%."]}}, "minimum_thermal_conductivity": {"method": "Cahill and Pohl's formula, for comparison, with the speeds of sound from Voigt's averages of VASP's r²SCAN+rVV10 elastic constants. For those a learned potential proposed how the ions follow a strain.", "known_error": "For 17 films, the value at 300 K was a median 0.75 of the measured one, and 0.55 to 1.5 for eight in ten. It told them apart no better than one constant does.", "longitudinal_and_transverse_speeds_km_per_s": [9.97, 5.57], "at_300_k_w_per_m_k": 1.8, "at_high_temperature_w_per_m_k": 3.0}, "thermodynamics": {"method": "Our harmonic sums over the same r²SCAN+rVV10 modes of our DFT code, at constant volume.", "known_error": "They weren't checked against measurements. They leave out anharmonicity, expansion, the glass transition and the configurational entropy.", "heat_capacity_j_per_g_k": {"100 K": 0.197, "150 K": 0.368, "200 K": 0.543, "250 K": 0.715, "300 K": 0.881, "400 K": 1.17, "500 K": 1.41, "600 K": 1.59}, "vibrational_entropy_at_300_k_j_per_k_and_mole_of_atoms": 6.19, "zero_point_energy_mev_per_atom": 200.0}, "vibrations": {"method": "Our sums over the same harmonic r²SCAN+rVV10 modes and Allen–Feldman diffusivities of our DFT code, with the cells pooled. A participation ratio is 1 where all atoms share a mode's energy equally.", "known_error": "They weren't checked against measurements. In four cells of various glasses, VASP's wavenumbers agreed within about 5 cm⁻¹ (root mean square). So small a cell describes the lowest band poorly, and overstates a localised mode's participation ratio.", "columns": ["per cent of the modes", "their mean diffusivity in mm²/s", "per cent of the conductivity at 300 K", "their mean participation ratio at Γ"], "by_wavenumber_per_cm": {"0 to 200": [5.3, 1.085, 28.5, 0.27], "200 to 400": [12.7, 0.671, 36.7, 0.32], "400 to 600": [12.5, 0.495, 20.3, 0.35], "600 to 800": [12.7, 0.354, 10.0, 0.32], "800 to 1000": [11.2, 0.197, 3.0, 0.22], "1000 to 1200": [12.0, 0.122, 1.1, 0.18], "1200 to 1400": [13.0, 0.076, 0.4, 0.14], "1400 to 1600": [8.5, 0.038, 0.1, 0.08], "1600 to 1800": [1.4, 0.014, 0.0, 0.04], "2000 to 2200": [0.1, 0.0, 0.0, 0.01], "2200 to 2400": [0.2, 0.0, 0.0, 0.01], "2400 to 2600": [0.1, 0.0, 0.0, 0.01], "2800 to 3000": [1.8, 0.001, 0.0, 0.01], "3000 to 3200": [7.1, 0.002, 0.0, 0.01], "3200 to 3400": [1.4, 0.0, 0.0, 0.01]}}, "notes_on_the_results": {"remarks": ["The cells together hold free molecules, which a real film might lose: 1 C2H6."]}, "run_times": ["r²SCAN+rVV10 relaxation, perturbation theory and Allen–Feldman sums in our DFT code, 6 runs (130 to 132 atoms): 445 to 603 s each on 16 vCPUs (AMD EPYC)."]}